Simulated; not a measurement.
{"title": "A matched pair for the selective deposition of HfO₂: Hf(OiPr)₄, with SiMe₃(NMe₂) as the inhibitor, on Cu(111) and on SiO₂", "precursor": "Hf(OiPr)₄ [tetraisopropoxohafnium]", "inhibitor": "SiMe₃(NMe₂) [(dimethylamino)trimethylsilane]", "co-reactant": "H₂O [water]", "series": ["Selective deposition: each precursor, after SiMe₃(NMe₂) [(dimethylamino)trimethylsilane], on two surfaces. The first is bare Cu(111), and the second is amorphous SiO₂ with 4.1 OH per nm²", "Selective deposition: Hf(OiPr)₄ [tetraisopropoxohafnium], after each inhibitor, on two surfaces. The first is bare Cu(111), and the second is amorphous SiO₂ with 4.1 OH per nm²"], "method": "Plane-wave PAW DFT, on periodic slabs. Learned potentials quenched any glass and proposed the poses and paths, and r²SCAN+rVV10 refined the lowest, so it gives the structures, bond lengths and charges. The other functionals' energies are single points on those structures, with hybrids only where the slab has a gap. A lower pose or path may exist, and only a few sorts of first reaction were searched. On a layer those were up to three sorts at what is left of the surface, and one attack on the inhibitor.", "known_errors": "Such calculations failed our test of whether they predict a measured selectivity. A kinetic rule, which we fixed beforehand, turned their energies into a call of growth on one surface, on the other, or with no selectivity. It was right for 22 of 50 published cases (44%), where always saying “no selectivity” is right for 25. Of the 25 selective cases it got 6 and had 3 backwards, and it called 9 of the other 25 selective. Where all the functionals agreed it was right for 19 of 38. On 24 further cases it got 11, as does that same guess. This tests the slabs, the energies and that rule together, and says nothing of any one energy's accuracy. The simpler comparisons of rates that are given here weren't tested themselves, and neither they nor the methods' agreement should be read as a forecast of whether or where a film grows. Each surface is one small, ideal patch, which is taken to stay as it is. A rate is that of the most reactive site that was found, however scarce, so a face with few such sites can seem as reactive as one with many. Steps, grain boundaries, dirt, later reactions, the precursor's decomposition in the gas and the growth of nuclei are left out, so a ratio of first steps' rates isn't a film's selectivity. This method's transition states missed our check against measurements: r²SCAN+rVV10 put 18 of 19, mostly of small molecules on silicon and metals, lower against the gas than experiments do, and was off by 0.38 eV on average (76% of their mean size, or 3.7 decades in a rate at 250 °C), and rev-vdW-DF2 by 0.30 eV (59%). A second check judged r²SCAN+rVV10's mean errors by pass marks that we fixed beforehand. Its measurements are mostly of small molecules, and its desorptions mostly of weakly bound ones, near 200 K. The 55 free-energy barriers to desorption from metals were 22% off, mostly too high, which passes, but is no better than guessing one value for all (rev-vdW-DF2 was 30% off, mostly too low, and misses). Without Au and Ag r²SCAN+rVV10's error is 32%, which would miss. The 31 on bare oxides and graphite were 18% off, which passes (rev-vdW-DF2 was 29% off, and misses). The 20 prefactors of desorption were 1.5 decades off, mostly too high, which only just passes, but is no better than guessing one value for all. The 16 free-energy barriers to a first reaction on metals were 26% off, mostly too low, which misses (rev-vdW-DF2 was 26% off, mostly too low, and misses). The 14 free-energy barriers to a layer's decomposition on metals were 51% off, mostly too high, which misses, and is no better than guessing one value for all (rev-vdW-DF2 was 50% off, and misses). The worst was four times too high, in a perfect layer that left its fragments no free site, and 3 more layers gave no value. The 10 chances that a precursor reacts at a collision were 4.2 decades off, too high in 8, which misses, and is no better than guessing one value for all (rev-vdW-DF2 was 4.0 decades off, too high in 8, and misses). About half of those references are our estimates from the dose that saturates a face, whereas the calculation is for its best site. The 12 chances that H₂ or CH₄ reacts at a collision with a metal were 1.6 decades off, too high in 12, which passes (rev-vdW-DF2 was 1.0 decades off, too high in 10, and passes). The 43 full layers' densities were 27% off, which misses. On metals the outcome was right for 42 of 43 molecules that react on heating, and 18 of 27 that leave whole, which misses. Another 5 of its slowest cases hadn't ended. No rate was checked for a precursor of Mo, Ru or Hf, on a native oxide, or for any precursor on a layer. The SiO₂ slab isn't in its lowest form. The values here count from the slab as it was prepared, unless they say otherwise.", "definitions": "Energies are electronic ones, in eV, with no zero-point term. A binding energy, a top and a reaction energy count from the surface and the molecule apart, and are negative where they lie lower. A reaction's top is its highest saddle, or what stands in for one, and its products may lie higher still. Its barrier is that top above the whole molecule's bound state, as it's given. No barrier was searched between that state and the gas or a path's start, so the desorption barrier is taken as the binding's size. A reaction's values are those of the site where its path was followed, and its product may lie lower at another. A table of the fastest reaction's rates takes each method's own fastest at each temperature. But on a layer each reaction's way in from the gas was followed too, and gives the top where it's the harder step. A layer's loss counts from the intact layer, with any co-reactant apart. It's that of one of the better-held molecules, so a weaker one may go sooner, and the last ones later. A method that has no value for it is given r²SCAN+rVV10's in the fates. Those and the uptakes are a freshly dosed layer's, before any co-reactant. A star marks what is bound to the surface, and ·H a molecule or ligand that has taken up a hydrogen.", "rates": {"about": "Rates are by transition-state theory, from each named method's energies on r²SCAN+rVV10's structures, with a value for each temperature. The spread is the range of the methods' logarithms. rev-vdW-DF2 and optB88-vdW are close kin, so their agreement shows little. Gases are ideal, with their translation, rigid rotation, symmetry number and spin. Calculated vibrations are r²SCAN+rVV10's harmonic ones, of the whole molecule and of the surface's light atoms that it engages. A small imaginary one counts as real, and any under 50 cm⁻¹ is raised to that. Estimated vibrations come from a rule of ours, which turns a gas's rigid motions into soft vibrations and is fitted to calculated ones, so their prefactors are only typical ones. On 919 calculated states, most of them outside that fit, it misses the free energy's thermal part by 12% on average (about 13-fold in a rate at 280 °C), and by far more with bulky ligands, so it's shifted to match a like calculated state where there is one. For a bulky precursor that is bonded or reacting on an insulator's layer, that shift instead comes from fits of ours to how tightly its structure is held, made on about 4,000 calculated states. With each face left out in turn, they miss those states' thermal part by 5% on average (about threefold in a rate at 250 °C). They're less sure in the most crowded states, and at a top that is no saddle. Every site is taken to cover 0.2 nm², to match the calculated one, to ignore its neighbours and to trap each molecule that strikes it while it's empty. Desorption follows from that by detailed balance. “At once” marks a constant over kT/h, about 10¹³ s⁻¹, where this theory fails and no spread is given. A reaction's rate is how fast an unreacted site is converted for good, if that were its only reaction. A product can fall back until its by-product leaves, or until a further step uses it up, which is assumed to take a second. Only the time that a site spends unreacted is counted, so a rate can exceed that step's. A layer's group that leaves as a molecule counts as lost only once it's in the gas. An H atom that splits off an arriving molecule on a metal is assumed not to return. The rate includes the wait for a molecule, so it can't exceed the collisions, and methods that all reach that limit may still differ on the barrier. Tunnelling, other conformers and a weakly bound molecule's free gliding are left out, so the spread isn't the whole error. These are single steps on an ideal face, and not rates of growth.", "celsius": [150, 250, 350], "pressures_Pa": {"precursor": 10, "inhibitor": 100, "co-reactant": 100}}, "surfaces": {"Cu(111)": {"is": "bare Cu(111)", "work_function_eV": {"r²SCAN+rVV10": 4.94}}, "SiO₂": {"is": "amorphous SiO₂ with 4.1 OH per nm²", "note": "This is one patch of 1.5 nm² of one glass, whose sites differ from each other and from other patches'. It has strained small rings, and hollows about 5 Å deep.", "slab's_band_edges_from_the_vacuum_eV": {"r²SCAN+rVV10": {"highest_filled": -8.15, "lowest_empty": -1.93}, "HSE06-D3(BJ)": {"highest_filled": -9.09, "lowest_empty": -1.75}}}}, "precursor_on_the_clean_surfaces": {"Cu(111)": {"cell": "1.48 nm², 108 atoms before the gas, 3×3 k-points and 540 eV", "whole_molecule": {"held_by": "2 bonds between its O and the face's Cu and 3 bonds between its Hf and the face's Cu", "shortest_distances_Å": {"its O to the face's Cu": 2.12, "its Hf to the face's Cu": 3.16}, "its_most_stretched_bond": "Hf–O, by 4%", "bader_charge_of_the_bound_molecule_e": -0.06, "binding_energy_eV": {"r²SCAN+rVV10": -1.99, "rev-vdW-DF2": -1.39, "optB88-vdW": -1.7, "spread": "0.60 eV (30%)"}, "vibrations": "calculated", "desorption": {"log10_prefactor_per_second_at_250_C": 19.8, "log10_rate_constant_per_second": {"r²SCAN+rVV10": [-3.6, 0.9, 3.9], "rev-vdW-DF2": [3.6, 6.7, 8.8], "optB88-vdW": [-0.1, 3.7, 6.2], "spread": [7.2, 5.8, 4.9]}}}, "fastest_reaction_by_r²SCAN+rVV10_at_250_C": {"equation": "Hf(OiPr)₄ → C₁₂H₂₇HfO₄* + H*, by C–H scission", "doubts": ["Some of these results are doubtful; see the notes after them."], "sort": "scission of one of its C–H bonds", "lengths_at_its_top_Å": {"C–H, parting": 1.74}, "bader_charge_of_the_gas's_atoms_at_its_end_e": 0.19, "reaction_energy_eV": {"rev-vdW-DF2": -0.68, "optB88-vdW": -0.97}, "vibrations": "calculated", "log10_prefactor_per_second_at_250_C": 12.4, "notes_on_the_results": {"doubts": ["By r²SCAN+rVV10 at 250 °C its H could return within a second, so its rate holds only if that H is carried off."]}}, "other_reactions": [{"equation": "Hf(OiPr)₄ → Hf(OiPr)₃* + OiPr*", "r²SCAN+rVV10": {"reaction_energy_eV": -1.75}, "notes_on_the_results": {"doubts": ["At 250 °C its product mostly falls back."]}}]}, "SiO₂": {"cell": "1.45 nm², 101 atoms before the gas, 1×1 k-points and 540 eV", "whole_molecule": {"held_by": "1 bond between its Hf and the face's O and 2 hydrogen bonds between its O and the face's H", "shortest_distances_Å": {"its Hf to the face's O": 2.4, "its O to the face's H": 1.46}, "its_most_stretched_bond": "Hf–O, by 5%", "bader_charge_of_the_bound_molecule_e": 0.12, "binding_energy_eV": {"r²SCAN+rVV10": -1.68, "rev-vdW-DF2": -1.48, "optB88-vdW": -1.9, "HSE06-D3(BJ)": -1.7, "ωB97M-V": -1.64, "spread": "0.42 eV (25%)"}, "vibrations": "calculated", "desorption": {"log10_prefactor_per_second_at_250_C": 21.3, "log10_rate_constant_per_second": {"r²SCAN+rVV10": [1.7, 5.5, 8.0], "rev-vdW-DF2": [4.1, 7.4, 9.6], "optB88-vdW": [-0.9, 3.3, 6.2], "HSE06-D3(BJ)": [1.5, 5.3, 7.8], "ωB97M-V": [2.2, 5.8, 8.3], "spread": [5.0, 4.1, 3.4]}}}, "fastest_reaction_by_r²SCAN+rVV10_at_250_C": {"equation": "O–H* + Hf(OiPr)₄ → O–Hf(OiPr)₃* + iPrOH", "doubts": ["Some of these results are doubtful; see the notes after them."], "sort": "exchange of its OiPr with the face's O–H", "lengths_at_its_top_Å": {"O–H, parting": 1.12, "H–O, forming": 1.31, "Hf–O, forming": 2.34}, "reaction_energy_with_the_by_product_in_the_gas_eV": {"r²SCAN+rVV10": -1.2, "rev-vdW-DF2": -1.12, "optB88-vdW": -1.41, "HSE06-D3(BJ)": -1.34, "ωB97M-V": -1.22, "spread": "0.29 eV (24%)"}, "desorption_barrier_of_the_by_product_eV": {"r²SCAN+rVV10": 0.94, "rev-vdW-DF2": 0.81, "optB88-vdW": 1.0, "HSE06-D3(BJ)": 0.83, "ωB97M-V": 0.94, "spread": "0.19 eV (20%)"}, "vibrations": "calculated", "log10_prefactor_per_second_at_250_C": 12.2, "notes_on_the_results": {"doubts": ["Another proposed path, which might be lower, came to nothing in DFT."]}}}}, "inhibitor_on_the_clean_surfaces": {"Cu(111)": {"cell": "0.88 nm², 64 atoms before the gas, 4×4 k-points and 510 eV", "whole_molecule": {"held_by": "no bond or hydrogen bond, going by distances", "shortest_distances_Å": {"its N to the face's Cu": 2.36}, "its_most_stretched_bond": "Si–N, by 4%", "bader_charge_of_the_bound_molecule_e": 0.0, "binding_energy_eV": {"r²SCAN+rVV10": -0.93, "rev-vdW-DF2": -0.66, "optB88-vdW": -0.81, "spread": "0.27 eV (29%)"}, "vibrations": "calculated", "desorption": {"log10_prefactor_per_second_at_250_C": 18.0, "log10_rate_constant_per_second": {"r²SCAN+rVV10": [7.8, 9.7, 11.0], "rev-vdW-DF2": [11.0, 12.4, "at once"], "optB88-vdW": [9.2, 10.9, 12.0], "spread": [3.2, 2.7, null]}}}, "fastest_reaction_by_r²SCAN+rVV10_at_250_C": {"equation": "SiMe₃(NMe₂) → C₅H₁₄NSi* + H*, by C–H scission", "doubts": ["Some of these results are doubtful; see the notes after them."], "sort": "scission of one of its C–H bonds", "lengths_at_its_top_Å": {"C–H, parting": 2.1}, "bader_charge_of_the_gas's_atoms_at_its_end_e": -0.26, "reaction_energy_eV": {"r²SCAN+rVV10": -0.37, "rev-vdW-DF2": -0.09, "optB88-vdW": -0.17, "spread": "0.28 eV (76%)"}, "vibrations": "calculated", "log10_prefactor_per_second_at_250_C": 13.2, "notes_on_the_results": {"doubts": ["By r²SCAN+rVV10 at 250 °C its H could return within a second, so its rate holds only if that H is carried off."]}}, "other_reactions": [{"equation": "SiMe₃(NMe₂) → SiMe₃* + NMe₂*", "r²SCAN+rVV10": {"reaction_energy_eV": -0.45}}]}, "SiO₂": {"cell": "1.45 nm², 101 atoms before the gas, 1×1 k-points and 540 eV", "whole_molecule": {"held_by": "1 hydrogen bond between its N and the face's H", "shortest_distances_Å": {"its N to the face's H": 1.61}, "its_most_stretched_bond": "Si–N, by 3%", "bader_charge_of_the_bound_molecule_e": 0.12, "binding_energy_eV": {"r²SCAN+rVV10": -1.08, "rev-vdW-DF2": -1.06, "optB88-vdW": -1.3, "HSE06-D3(BJ)": -1.18, "ωB97M-V": -1.06, "spread": "0.24 eV (22%)"}, "vibrations": "calculated", "desorption": {"log10_prefactor_per_second_at_250_C": 18.4, "log10_rate_constant_per_second": {"r²SCAN+rVV10": [6.5, 8.8, 10.3], "rev-vdW-DF2": [6.8, 9.0, 10.5], "optB88-vdW": [4.0, 6.7, 8.6], "HSE06-D3(BJ)": [5.4, 7.9, 9.6], "ωB97M-V": [6.9, 9.1, 10.6], "spread": [2.9, 2.4, 2.0]}}}, "fastest_reaction_by_r²SCAN+rVV10_at_250_C": {"equation": "O–H* + SiMe₃(NMe₂) → O–SiMe₃* + HNMe₂", "doubts": ["Some of these results are doubtful; see the notes after them."], "sort": "exchange of its NMe₂ with the face's O–H", "lengths_at_its_top_Å": {"O–H, parting": 2.16, "H–N, forming": 1.02, "Si–O, forming": 1.93}, "reaction_energy_with_the_by_product_in_the_gas_eV": {"r²SCAN+rVV10": -0.99, "rev-vdW-DF2": -0.92, "optB88-vdW": -1.02, "HSE06-D3(BJ)": -1.01, "ωB97M-V": -1.0, "spread": "0.10 eV (10%)"}, "desorption_barrier_of_the_by_product_eV": {"r²SCAN+rVV10": 0.51, "rev-vdW-DF2": 0.47, "optB88-vdW": 0.66, "HSE06-D3(BJ)": 0.54, "ωB97M-V": 0.54, "spread": "0.19 eV (37%)"}, "vibrations": "calculated", "log10_prefactor_per_second_at_250_C": 12.1, "notes_on_the_results": {"doubts": ["An approximate top stands in for its transition state, so its rate is rough.", "Its top is a saddle that a separate search of ours found, and wasn't converged again here."]}}}}, "inhibitor_layers": {"Cu(111)": {"form": "a layer of SiC₅H₁₄N from SiMe₃(NMe₂), held by C–Cu bonds (SiMe₃(NMe₂) → SiC₅H₁₄N* + ½ H₂)", "height_Å": 6.2, "bonds_to_the_face": {"C–Cu": {"for_each_molecule": 1.5, "mean_Å": 2.17}, "N–Cu": {"for_each_molecule": 0.2, "mean_Å": 2.19}}, "share_of_the_face_hidden_from_above": 0.98, "widest_opening_from_above_Å": 0.5, "widest_opening_with_one_missing_Å": 5.2, "energy_of_adding_the_first_eV": {"r²SCAN+rVV10": -0.1, "rev-vdW-DF2": 0.21, "optB88-vdW": 0.15, "spread": "0.31 eV (310%)"}, "notes_on_the_results": {"doubts": ["By r²SCAN+rVV10 this form wouldn't be taken up in 100 s at 100 Pa and then stay for a second, between 100 and 300 °C, so the layer may not form.", "At 200 °C, with the inhibitor at 100 Pa and what it gives off at 0.1 Pa, this layer's free energy is about 2.2 eV a cell above that of the clean face, by r²SCAN+rVV10 and a lone molecule's thermal terms. So it would fill only with more of the inhibitor, or less of that gas."]}}, "SiO₂": {"form": "a layer of SiC₃H₉ from SiMe₃(NMe₂), held by Si–O bonds, in place of some of the face's H (SiMe₃(NMe₂) + H* → SiC₃H₉* + C₂H₇N)", "molecules_in_the_cell": 4, "molecules_per_nm2": 2.8, "height_Å": 3.1, "bonds_to_the_face": {"Si–O": {"for_each_molecule": 1.0, "mean_Å": 1.67}}, "share_of_the_face_hidden_from_above": 0.79, "widest_opening_from_above_Å": 3.2, "widest_opening_with_one_missing_Å": 5.1, "face's_protons_left_in_the_cell": {"O–H": 2}, "energy_of_adding_the_first_eV": {"r²SCAN+rVV10": -1.06, "rev-vdW-DF2": -0.97, "optB88-vdW": -1.11, "HSE06-D3(BJ)": -1.12, "ωB97M-V": -1.06, "spread": "0.15 eV (14%)"}, "loss_by_heat": {"equation": "C₃H₉OSi* + H* → C₃H₁₀OSi", "doubts": ["Some of these results are doubtful; see the notes after them."], "reaction_energy_with_the_by_product_in_the_gas_eV": {"r²SCAN+rVV10": 2.16, "rev-vdW-DF2": 1.95, "optB88-vdW": 2.21, "HSE06-D3(BJ)": 2.31, "ωB97M-V": 2.17, "spread": "0.36 eV (17%)"}, "vibrations": "calculated and estimated", "log10_rate_per_molecule_per_second": {"r²SCAN+rVV10": [-5.6, -1.4, 1.1], "rev-vdW-DF2": [-3.7, -0.4, 1.9], "optB88-vdW": [-6.0, -1.5, 1.2], "HSE06-D3(BJ)": [-7.2, -2.5, 0.2], "ωB97M-V": [-5.7, -1.7, 0.8], "spread": [3.5, 2.1, 1.7]}, "notes_on_the_results": {"doubts": ["Its top has no imaginary vibration among the atoms that were moved, so it's very flat, or needs more of the face to move.", "A path with a saddle 0.28 eV lower was passed over, for its poorer product or its other stages.", "The step C₃H₉OSi* + H* → C₃H₁₀OSi uses up a cell's 2 remaining acidic H, so by itself it can take at most 2 of its 4 molecules, and only thins the layer.", "The layer is crowded, in that its weakest molecule gains 0.4 eV less than a lone one in r²SCAN+rVV10. Any one molecule's loss can relieve that, so a fast loss may only thin the layer."]}}, "loss_by_H₂O": {"equation": "C₃H₉Si* + H₂O → C₃H₁₀OSi + H*", "doubts": ["Some of these results are doubtful; see the notes after them."], "reaction_energy_with_the_by_product_in_the_gas_eV": {"rev-vdW-DF2": 0.29, "optB88-vdW": 0.51, "HSE06-D3(BJ)": 0.46, "ωB97M-V": 0.45}, "vibrations": "calculated", "log10_rate_per_molecule_per_second": {"rev-vdW-DF2": [-12.5, -9.8], "HSE06-D3(BJ)": [-14.0, -11.0, -9.0], "ωB97M-V": [-13.4, -10.5, -8.6]}, "notes_on_the_results": {"doubts": ["The layer is crowded, in that its weakest molecule gains 0.4 eV less than a lone one in r²SCAN+rVV10. Any one molecule's loss can relieve that, so a fast loss may only thin the layer."]}}}}, "precursor_on_a_full_layer": {"Cu(111)": "It wasn't calculated, since this layer isn't shown to stay at any of these temperatures, by any of the methods.", "SiO₂": {"note": "These take the layer as given, though r²SCAN+rVV10 doesn't show it to stay at 350 °C.", "cell": "1.45 nm², with 149 atoms in the slab and its layer, 1×1 k-points and a cutoff of 540 eV", "whole_molecule": {"held_by": "no bond or hydrogen bond, going by distances", "shortest_distances_Å": {"its Hf to an inhibitor's H": 3.04}, "height_of_its_Hf_above_the_undisturbed_layer's_highest_heavy_atom_Å": 2.6, "bader_charge_of_the_bound_molecule_e": 0.0, "binding_energy_eV": {"r²SCAN+rVV10": -0.83, "rev-vdW-DF2": -0.77, "optB88-vdW": -1.18, "HSE06-D3(BJ)": -0.91, "ωB97M-V": -0.94, "spread": "0.41 eV (49%)"}, "vibrations": "estimated", "desorption": {"log10_prefactor_per_second_at_250_C": 19.9, "log10_rate_constant_per_second": {"r²SCAN+rVV10": [11.3, 13.0, "at once"], "rev-vdW-DF2": [12.1, "at once", "at once"], "optB88-vdW": [7.1, 9.6, 11.2], "HSE06-D3(BJ)": [10.3, 12.2, "at once"], "ωB97M-V": [10.0, 11.9, "at once"], "spread": [5.0, null, null]}}}, "fastest_reaction_by_r²SCAN+rVV10_at_250_C": {"equation": "O–H* + Hf(OiPr)₄ → O–Hf(OiPr)₃* + iPrOH", "sort": "exchange of its OiPr with the face's O–H", "lengths_at_its_top_Å": {"O–H, parting": 1.2, "H–O, forming": 1.18, "Hf–O, forming": 2.58}, "reaction_energy_with_the_by_product_in_the_gas_eV": {"rev-vdW-DF2": 0.64, "optB88-vdW": 0.18, "HSE06-D3(BJ)": 0.44, "ωB97M-V": 0.14}, "vibrations": "calculated and estimated", "log10_prefactor_per_second_at_250_C": 9.6}, "other_reactions": [{"equation": "O–[C₃H₉Si]* + Hf(OiPr)₄ → O–Hf(OiPr)₃* + [C₃H₉Si]OiPr, where the inhibitor's group is in square brackets", "doubts": ["Some of these results are doubtful; see the notes after them."], "r²SCAN+rVV10": {"reaction_energy_with_the_by_product_in_the_gas_eV": -0.27}, "notes_on_the_results": {"doubts": ["Its saddle wasn't followed down to the reactants and the products."]}}]}}, "precursor_on_a_layer_with_one_molecule_missing": {"Cu(111)": "It wasn't calculated, since this layer isn't shown to stay at any of these temperatures, by any of the methods.", "SiO₂": {"note": "These take the layer as given, though r²SCAN+rVV10 doesn't show it to stay at 350 °C.", "cell": "1.45 nm², with 137 atoms in the slab and its layer, 1×1 k-points and a cutoff of 540 eV", "doubts": ["Some of these results are doubtful; see the notes after them."], "whole_molecule": {"held_by": "no bond or hydrogen bond, going by distances", "shortest_distances_Å": {"its Hf to an inhibitor's H": 2.9}, "height_of_its_Hf_above_the_undisturbed_layer's_highest_heavy_atom_Å": 2.2, "bader_charge_of_the_bound_molecule_e": 0.01, "binding_energy_eV": {"r²SCAN+rVV10": -0.89, "rev-vdW-DF2": -0.8, "optB88-vdW": -1.28, "HSE06-D3(BJ)": -0.96, "ωB97M-V": -1.01, "spread": "0.48 eV (54%)"}, "vibrations": "estimated", "desorption": {"log10_prefactor_per_second_at_250_C": 19.9, "log10_rate_constant_per_second": {"r²SCAN+rVV10": [10.6, 12.4, "at once"], "rev-vdW-DF2": [11.6, "at once", "at once"], "optB88-vdW": [5.9, 8.6, 10.4], "HSE06-D3(BJ)": [9.8, 11.7, 13.0], "ωB97M-V": [9.1, 11.2, 12.6], "spread": [5.7, null, null]}}}, "notes_on_the_results": {"doubts": ["The bound precursor comes within 2.9 Å of its periodic image, so its energy includes that contact."]}}}, "comparison": {"about": "These are calculated steps on ideal slabs, and no forecast of whether or where a film grows, even where the methods agree. A rule that we built on such steps called 22 of 50 published cases of selective deposition rightly (44%), where always saying “no selectivity” gets 25. What follows comes from the same states as the rates above. The precursor's uptake is how often an empty site gains it for at least a second. Where the bound molecule stays that long, every collision is assumed to count, less any that a calculated saddle before that state turns back. Otherwise it's the collisions times the chance of its likeliest reaction that leaves its central atom there. It has a range where a product can fall back or carry that atom off, or where the whole molecule, if it ignored its neighbours, would fill most sites but leaves within a second, as the further step that uses that state up takes a second or no time. Where r²SCAN+rVV10 has a by-product leave within that second, its calculated exit is the further step, and gives no range. By our own criterion the inhibitor stays where a lone molecule takes the layer's form within 100 s at 100 Pa, and then can't return to the gas within a second. A form that loses an H to a metal, or an acidic one to a bare metallic nitride's N or a metal's adsorbed O (whose hop to the metal is assumed), stays instead unless it's over 0.2 eV uphill in free energy, with that H adsorbed or gone as H₂ at 0.1 Pa, and always where we lack the H's energy. The layer is then taken to be complete, unless heat removes one of its molecules, or takes one over the top of a scission on a metal (other than a β hydrogen's), within a second, which may only thin it, and the precursor then has no rate. Nor has it where a form that wouldn't last crosses such a top, or loses one of two fragments other than H, sooner than it returns to the gas. Otherwise, where no form stays the surface is taken to be clean, though a few molecules may still break there, and where only another form does, whose layer wasn't calculated, the precursor has no rate. A layer is full by our own cut-off on what a further molecule gains, and a missing molecule's site is as it was before the inhibitor came. Further bonds, cross-links and reactions of a molecule's leftover ligands are left out, and only a few sorts of loss were searched. A form that has given off a by-product is assumed not to return, though on a hydroxylated oxide it might, by taking a neighbouring OH's proton.", "the_inhibitor's_fate": {"Cu(111)": {"r²SCAN+rVV10": ["doesn't stay", "doesn't stay", "doesn't stay"], "rev-vdW-DF2": ["doesn't stay", "doesn't stay", "doesn't stay"], "optB88-vdW": ["doesn't stay", "doesn't stay", "doesn't stay"]}, "SiO₂": {"r²SCAN+rVV10": ["stays", "stays", "is thinned by heat"], "rev-vdW-DF2": ["stays", "stays", "is thinned by heat"], "optB88-vdW": ["stays", "stays", "is thinned by heat"], "HSE06-D3(BJ)": ["stays", "stays", "is thinned by heat"], "ωB97M-V": ["stays", "stays", "is thinned by heat"]}}, "log10_of_the_precursor's_uptake_on_Cu(111)_over_that_on_SiO₂": {"without the inhibitor": {"r²SCAN+rVV10": [0.0, 0.0, 0.0], "rev-vdW-DF2": ["-1.2 to 0.0", "-2.4 to -0.7", "-3.0 to -1.6"], "optB88-vdW": [0.0, -0.1, -0.8], "spread": [1.2, 2.4, 3.0]}}, "at_250_C": {"the inhibitor": "By r²SCAN+rVV10, on Cu(111) the inhibitor doesn't stay, and on SiO₂ it stays. On SiO₂ the inhibitor's own barrier is rough, as its top is no saddle. On SiO₂ heat removes a better-held molecule of the layer in very roughly 10^1 s (C₃H₉OSi* + H* → C₃H₁₀OSi, +2.2 eV), but that uses up the acidic H, and so only thins it. What that leaves can differ from the calculated gap. On SiO₂ one more molecule would still lower the free energy, by about 0.5 eV. On SiO₂ our full layer is denser than most measured trimethylsilyl layers on silica, so a real one may block far less.", "without the inhibitor": "By r²SCAN+rVV10, on Cu(111) the precursor is taken up by reacting (Hf(OiPr)₄ → C₁₂H₂₇HfO₄* + H*, by C–H scission), at about 10^4 s⁻¹. On Cu(111) that holds only if the H that it loses doesn't return, which is unlikely unless it reacts further, as the step is uphill in free energy even with that H gone as H₂. On SiO₂ the precursor is taken up by reacting (O–H* + Hf(OiPr)₄ → O–Hf(OiPr)₃* + iPrOH), at about 10^4 s⁻¹. Its calculated uptake is within tenfold on the two by r²SCAN+rVV10 and optB88-vdW, but left undecided between the two by rev-vdW-DF2. It's over 1 s⁻¹ on both by all 3 methods."}}, "run_times": {"about": "Measured hours of all the calculations that this pair draws on, most of which other records share. A card is a GPU.", "programs": ["dft", "dft", "PET-MAD-S 1.6.0", "dft-python", "simple-dftd3 1.7"], "r²SCAN+rVV10": {"core_hours": 2877.54}, "rev-vdW-DF2": {"core_hours": 137.24}, "optB88-vdW": {"core_hours": 152.21}, "HSE06-D3(BJ)": {"core_hours": 46.6, "card_hours": 0.16}, "ωB97M-V": {"core_hours": 156.06, "card_hours": 0.31}, "searches, and other runs": {"core_hours": 678.49, "card_hours": 0.19}}}